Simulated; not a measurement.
{"material": "amorphous SiO₂/largely crystalline HfO₂ with an oxide layer of 75% Al and 25% Ho", "family": "dipole layers between amorphous silica and largely crystalline hafnia", "design": {"dopant": "Al", "codopant": "Ho", "share": 25}, "added_cations_1e14_per_cm2": {"Al": 5.44, "Ho": 1.81}, "method": "Learned potentials made this structure. NEP89 quenched the two films, and PET-MAD relaxed them, and then, with every mass set to 25 u, melted the middle of the stack at 5000 K, held it at 3200 K for 4.5 ps, cooled it to 1400 K in 9 ps and then to 100 K, and relaxed it. r²SCAN in our DFT code at 500 eV (PAW, Γ point, dipole correction) then relaxed it for up to 12 steps, towards 0.12 eV/Å. Atoms tagged 0 stayed where the potentials put them, and those tagged 2 moved as one body. The undoped stacks' and crystalline oxides' values were calculated beforehand in our DFT code, with the same PAW files. A threshold shift is the vacuum step of a blank, which is the same stack with a layer of HfO₂, less this stack's. The learned potential is poor for open 4f shells, so it melted Y in place of Ho, and only the DFT relaxation tells the two apart. There Ho is trivalent, with its 4f electrons held in the core, so their levels are left out of the gap.", "check_against_measurements": "This method missed its check: for six elements, differences between mean shifts were 0.32 V off, where 0.25 was allowed and predicting no change gives 0.44. That supports a large change's direction, and not its size. The other quantities are unchecked. Measured with Al alone, in other stacks: +40 mV for each 10¹⁴/cm² (Suarez-Segovia et al., IEEE Electron Device Letters), and +0.12 V for 0.56 nm of its oxide (Zheng et al., IEEE Transactions on Electron Devices, 2022). No measured shift was compared for Ho.", "limits": "There is no silicon channel, gate metal or fixed charge, and the layer was put at the interface by hand. The potentials have no explicit long-range electrostatics. PET-MAD's energies favour large dipoles more than r²SCAN's do, so it probably exaggerates differences between layers. The slab's free faces can set its gap. The melt's height is fixed by an assumed volume for each oxide, which the added thickness mostly repeats.", "note": "This is one small glass. Its step scatters from glass to glass by 0.6 to 1.2 V, depending on the layer, so only the mean of many is a prediction. A state's shares are as our DFT code divides it among the atoms, and another division would give other shares.", "caution": "Some of these results are doubtful; see the notes after them.", "zero_of_the_shifts": "The blank only adds HfO₂ to HfO₂, which should shift nothing, yet its vacuum step lies 0.26 ± 0.05 V from that of the stack with no layer, for an unknown cause. So the zero of these shifts is unsure by about that much, and those from the blank were mostly more negative than the measured ones.", "threshold_shift_of_all_cells_V": {"mean": 0.084, "standard_error": 0.072, "cells": 127, "mean_from_the_stack_with_no_layer": 0.348}, "r2SCAN": {"vacuum_step_hafnia_less_silica_eV": -2.269, "slab_gap_eV": 3.906, "highest_filled_state_shares": {"O": 0.93, "Si": 0.01, "Hf": 0.0, "Al": 0.03, "Ho": 0.02}, "lowest_empty_state_shares": {"O": 0.4, "Si": 0.0, "Hf": 0.6, "Al": 0.0, "Ho": 0.0}, "threshold_shift_V": 1.039, "largest_force_left_eV_per_angstrom": 0.071, "dopants": {"Al": {"effective_coordination_number": 3.82, "oxygen_bond_angstrom": 1.758, "share_of_its_oxygens_on_Si": 0.11, "share_of_its_oxygens_on_Hf": 0.61}, "Ho": {"effective_coordination_number": 5.41, "oxygen_bond_angstrom": 2.256, "share_of_its_oxygens_on_Si": 0.0, "share_of_its_oxygens_on_Hf": 0.67}}, "Si_O_Si_bridges": 47, "oxygens_on_one_Si": 2, "O_O_bonds": 0}, "structure_from_the_learned_potentials": {"cell_angstrom": [10.5, 10.5, 29.0], "elements": "O Si O O Si Si O O O O O Si O Si O Si O O Si O O O O Si Si O Si O Si O Si O O O Si Si O O Si O O O Si O Si O Si Si Si O O O Si Si O O O Si O O O O O O O Si O O O O O O O O O Hf Hf O O O O O O O O Hf O O O O O O O Hf O O O O O O Hf Hf O O O O Hf O Hf Hf O O O Hf Hf O O O O Hf O O O Hf O Hf O O O Hf Hf Hf O Hf O Hf O Hf Hf Hf Hf O O Hf Al O O O Al Ho Al O O O O Al O Ho O Al O O Al O", "tags": "10000011001001100010110110111100101010111001000100110000111000100000101021221112222212211222121221111221111112211112122111212222222222111122111111111111111111111111", "positions_angstrom": [[8.444, 9.359, 9.774], [5.124, 1.172, 6.369], [5.323, 3.706, 8.707], [8.865, 1.651, 6.072], [7.66, 2.62, 6.591], [10.136, 1.412, 7.042], [8.079, 1.112, 12.4], [3.683, 0.4, 10.753], [8.237, 4.099, 6.339], [4.528, 6.225, 8.713], [10.328, 8.229, 12.436], [8.641, 9.618, 8.199], [7.549, 8.554, 5.348], [3.821, 1.175, 12.212], [3.488, 2.73, 11.926], [0.167, 6.698, 8.733], [8.772, 8.165, 7.497], [3.753, 8.69, 9.174], [2.845, 9.979, 9.669], [9.89, 0.076, 7.921], [9.932, 4.048, 10.346], [5.398, 1.167, 12.694], [0.75, 8.021, 7.937], [9.559, 7.05, 11.684], [1.024, 9.331, 12.205], [2.434, 0.303, 8.233], [7.313, 8.595, 10.669], [8.008, 7.458, 11.566], [2.468, 3.564, 11.033], [3.314, 4.531, 10.106], [5.025, 7.752, 8.758], [9.002, 6.321, 5.529], [6.348, 1.729, 10.382], [10.246, 2.674, 8.071], [9.65, 1.364, 12.05], [6.013, 2.256, 8.904], [0.199, 0.233, 12.553], [3.163, 4.462, 7.31], [10.49, 2.683, 9.662], [1.482, 4.436, 11.981], [6.547, 9.741, 11.481], [3.552, 1.296, 5.989], [1.809, 5.321, 7.008], [7.723, 3.383, 18.158], [9.44, 5.14, 6.557], [1.423, 5.681, 8.561], [2.34, 0.419, 6.623], [10.375, 4.239, 11.91], [8.935, 7.883, 5.889], [7.305, 10.165, 7.475], [1.596, 9.47, 10.646], [10.002, 2.847, 12.671], [4.047, 4.688, 8.702], [1.264, 8.144, 6.388], [5.156, 1.198, 8.007], [0.493, 4.634, 6.287], [6.233, 7.832, 9.785], [6.637, 0.835, 11.711], [9.751, 1.456, 10.422], [9.471, 5.82, 8.035], [0.996, 1.225, 6.218], [10.416, 8.448, 5.484], [9.69, 5.601, 12.432], [2.024, 6.709, 6.141], [6.22, 2.295, 5.879], [6.49, 9.203, 6.426], [7.465, 2.416, 8.195], [5.609, 8.139, 7.282], [10.272, 6.989, 10.235], [2.268, 9.375, 6.101], [1.568, 2.594, 10.068], [5.518, 10.246, 5.692], [4.403, 5.039, 23.602], [5.294, 2.886, 17.825], [6.887, 10.288, 21.835], [8.362, 3.289, 23.222], [9.697, 6.638, 19.433], [5.485, 8.592, 19.984], [6.591, 8.925, 16.149], [1.637, 3.285, 21.836], [4.405, 8.537, 23.599], [6.884, 3.29, 21.839], [9.609, 3.297, 21.634], [4.405, 1.538, 23.599], [5.444, 6.915, 18.023], [5.772, 5.039, 22.129], [4.362, 10.29, 21.642], [5.176, 5.035, 19.784], [8.267, 3.671, 15.285], [1.637, 6.785, 21.838], [1.963, 1.533, 23.649], [9.657, 1.54, 23.588], [10.213, 2.802, 17.743], [0.524, 5.036, 22.121], [0.494, 4.66, 15.948], [7.217, 8.54, 23.65], [1.962, 5.033, 23.651], [0.29, 4.999, 19.944], [3.028, 8.788, 19.141], [9.025, 5.407, 17.44], [1.458, 1.797, 18.01], [0.527, 8.534, 22.119], [4.358, 6.791, 21.644], [0.393, 1.606, 19.98], [8.41, 1.589, 19.835], [0.79, 10.301, 18.052], [6.956, 1.52, 18.432], [2.546, 3.705, 18.276], [6.655, 8.62, 18.058], [0.527, 1.535, 22.118], [7.218, 1.538, 23.649], [1.766, 7.082, 15.793], [5.536, 1.54, 20.022], [9.766, 10.395, 19.524], [4.191, 3.174, 19.388], [1.963, 8.536, 23.65], [2.709, 9.436, 15.887], [6.886, 6.788, 21.84], [1.64, 10.286, 21.833], [2.276, 5.079, 16.757], [5.962, 4.662, 13.975], [7.881, 7.228, 18.732], [9.656, 5.041, 23.595], [9.329, 3.408, 19.574], [9.657, 8.537, 23.59], [8.363, 6.787, 23.223], [4.357, 3.294, 21.644], [9.61, 6.789, 21.634], [7.215, 5.038, 23.652], [3.108, 3.284, 23.228], [8.363, 10.287, 23.22], [5.774, 1.538, 22.128], [9.613, 10.289, 21.634], [3.109, 10.284, 23.226], [10.498, 8.521, 20.06], [7.001, 5.37, 18.263], [7.073, 1.284, 16.42], [4.166, 6.942, 19.477], [3.109, 6.784, 23.228], [5.775, 8.539, 22.127], [4.229, 10.333, 19.596], [4.693, 0.971, 15.409], [8.207, 5.083, 19.95], [1.766, 8.476, 17.534], [2.992, 0.596, 15.165], [10.499, 7.608, 17.702], [2.105, 8.732, 13.237], [8.357, 6.589, 14.581], [4.988, 5.726, 15.036], [5.826, 2.964, 15.6], [9.454, 3.872, 16.552], [5.4, 10.39, 17.953], [2.079, 1.645, 16.204], [4.288, 7.212, 14.63], [8.05, 10.042, 18.522], [2.816, 8.065, 14.67], [3.046, 1.394, 19.299], [10.004, 6.684, 15.762], [2.642, 6.521, 18.201], [5.908, 0.001, 16.128], [6.38, 5.318, 16.267], [2.906, 0.699, 13.424], [7.488, 5.15, 14.732], [3.81, 4.568, 15.698]]}, "structure_after_r2SCAN": {"cell_angstrom": [10.5, 10.5, 29.0], "elements": "O Si O O Si Si O O O O O Si O Si O Si O O Si O O O O Si Si O Si O Si O Si O O O Si Si O O Si O O O Si O Si O Si Si Si O O O Si Si O O O Si O O O O O O O Si O O O O O O O O O Hf Hf O O O O O O O O Hf O O O O O O O Hf O O O O O O Hf Hf O O O O Hf O Hf Hf O O O Hf Hf O O O O Hf O O O Hf O Hf O O O Hf Hf Hf O Hf O Hf O Hf Hf Hf Hf O O Hf Al O O O Al Ho Al O O O O Al O Ho O Al O O Al O", "tags": "10000011001001100010110110111100101010111001000100110000111000100000101021221112222212211222121221111221111112211112122111212222222222111122111111111111111111111111", "positions_angstrom": [[8.451, 9.372, 9.775], [5.124, 1.172, 6.369], [5.323, 3.706, 8.707], [8.865, 1.651, 6.072], [7.66, 2.62, 6.591], [10.136, 1.412, 7.042], [8.0, 1.165, 12.411], [3.619, 0.373, 10.745], [8.237, 4.099, 6.339], [4.528, 6.225, 8.713], [10.478, 8.2, 12.453], [8.641, 9.618, 8.199], [7.549, 8.554, 5.348], [3.811, 1.261, 12.111], [3.692, 2.809, 11.668], [0.167, 6.698, 8.733], [8.772, 8.165, 7.497], [3.753, 8.69, 9.174], [2.82, 9.971, 9.628], [9.89, 0.076, 7.921], [9.978, 4.092, 10.355], [5.338, 1.073, 12.668], [0.75, 8.021, 7.937], [9.615, 7.071, 11.704], [0.989, 9.443, 12.066], [2.434, 0.303, 8.233], [7.33, 8.58, 10.652], [8.068, 7.459, 11.529], [2.475, 3.578, 10.98], [3.211, 4.618, 10.047], [5.025, 7.752, 8.758], [9.002, 6.321, 5.529], [6.319, 1.689, 10.374], [10.246, 2.674, 8.071], [9.552, 1.419, 12.018], [6.013, 2.256, 8.904], [0.072, 0.251, 12.47], [3.163, 4.462, 7.31], [10.475, 2.708, 9.66], [1.51, 4.352, 12.035], [6.569, 9.701, 11.494], [3.552, 1.296, 5.989], [1.809, 5.321, 7.008], [7.685, 4.339, 17.948], [9.44, 5.14, 6.557], [1.423, 5.681, 8.561], [2.34, 0.419, 6.623], [10.39, 4.247, 11.933], [8.935, 7.883, 5.889], [7.305, 10.165, 7.475], [1.488, 9.518, 10.498], [9.937, 2.872, 12.675], [4.047, 4.688, 8.702], [1.264, 8.144, 6.388], [5.156, 1.198, 8.007], [0.493, 4.634, 6.287], [6.243, 7.825, 9.777], [6.594, 0.792, 11.7], [9.648, 1.529, 10.398], [9.471, 5.82, 8.035], [0.996, 1.225, 6.218], [10.416, 8.448, 5.484], [9.72, 5.62, 12.455], [2.024, 6.709, 6.141], [6.22, 2.295, 5.879], [6.49, 9.203, 6.426], [7.465, 2.416, 8.195], [5.609, 8.139, 7.282], [10.302, 6.993, 10.243], [2.268, 9.375, 6.101], [1.548, 2.567, 10.084], [5.518, 10.246, 5.692], [4.391, 6.011, 23.324], [5.28, 3.835, 17.557], [6.876, 11.259, 21.557], [8.35, 4.26, 22.943], [9.702, 7.589, 19.14], [5.518, 9.56, 19.702], [6.598, 9.911, 15.856], [1.626, 4.256, 21.558], [4.393, 9.508, 23.321], [6.873, 4.261, 21.561], [9.598, 4.268, 21.356], [4.394, 2.51, 23.321], [5.445, 7.866, 17.733], [5.761, 6.011, 21.851], [4.351, 11.262, 21.364], [5.192, 5.988, 19.519], [8.296, 4.527, 15.06], [1.626, 7.756, 21.56], [1.951, 2.504, 23.371], [9.646, 2.512, 23.31], [10.203, 3.728, 17.478], [0.512, 6.007, 21.843], [0.563, 5.584, 15.682], [7.205, 9.511, 23.372], [1.95, 6.004, 23.373], [0.294, 5.955, 19.668], [3.05, 9.736, 18.912], [9.081, 6.313, 17.166], [1.457, 2.746, 17.758], [0.515, 9.506, 21.84], [4.347, 7.762, 21.365], [0.399, 2.566, 19.711], [8.422, 2.541, 19.565], [0.784, 11.243, 17.803], [6.963, 2.463, 18.164], [2.543, 4.635, 18.026], [6.659, 9.573, 17.75], [0.516, 2.506, 21.84], [7.206, 2.509, 23.371], [1.867, 7.963, 15.645], [5.543, 2.496, 19.75], [9.763, 11.355, 19.246], [4.192, 4.121, 19.114], [1.951, 9.508, 23.371], [2.768, 10.313, 15.759], [6.875, 7.759, 21.561], [1.628, 11.257, 21.555], [2.328, 6.033, 16.524], [6.006, 5.555, 13.751], [7.911, 8.186, 18.384], [9.644, 6.012, 23.317], [9.322, 4.374, 19.295], [9.646, 9.508, 23.312], [8.352, 7.758, 22.944], [4.346, 4.265, 21.366], [9.598, 7.761, 21.356], [7.204, 6.009, 23.374], [3.096, 4.256, 22.95], [8.352, 11.258, 22.941], [5.763, 2.509, 21.85], [9.601, 11.26, 21.356], [3.098, 11.256, 22.947], [10.519, 9.479, 19.768], [7.02, 6.329, 17.99], [7.071, 2.244, 16.153], [4.195, 7.894, 19.211], [3.098, 7.756, 22.95], [5.764, 9.51, 21.849], [4.251, 11.285, 19.314], [4.661, 1.981, 15.168], [8.226, 6.074, 19.675], [1.755, 9.406, 17.358], [2.984, 1.461, 15.012], [10.492, 8.53, 17.404], [2.201, 9.138, 13.043], [8.483, 7.387, 14.265], [5.094, 6.658, 14.829], [5.832, 3.927, 15.4], [9.52, 4.804, 16.258], [5.397, 11.35, 17.657], [2.032, 2.552, 15.945], [4.467, 8.183, 14.537], [8.042, 10.996, 18.26], [2.949, 8.922, 14.559], [3.059, 2.331, 19.011], [10.111, 7.585, 15.454], [2.63, 7.429, 18.043], [5.909, 0.978, 15.817], [6.48, 6.254, 16.006], [2.793, 1.118, 13.33], [7.57, 5.991, 14.445], [3.9, 5.526, 15.525]]}, "notes_on_the_results": {"known_limit": "Where our DFT code holds a lanthanide's 4f shell in the core, it uses pslibrary's PAW files with an added f projector. That projector was set by agreement with VASP, so a repeat in VASP isn't wholly independent. "}, "run_times": ["melt and quench of 2 cells with the learned potential PET-MAD, 64 runs (164 atoms): 3,241 to 6,886 s each on 4 vCPUs (AMD EPYC, Intel Xeon).", "r²SCAN relaxation in our DFT code, 128 runs (164 atoms): 120 to 968 s each on 16 vCPUs (AMD EPYC, Intel Xeon).", "HSE06 single point in our DFT code, 4 runs (164 atoms): 566 to 756 s each on 16 vCPUs (AMD EPYC, Intel Xeon)."]}